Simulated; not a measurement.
{"formula": "Fe3Al", "space_group": "Fm-3m", "property": "Raman spectrum", "method": {"name": "harmonic modes at Γ, from force constants by displacements in r²SCAN", "program": "The DFT code, with our own scripts for the modes and their symmetries", "known_error": "In our tests on 8 metals, half of 23 measured Raman lines were met within 2.1%, but three were 13 to 15% off."}, "notes": ["The lines' areas aren't calculated.", "Scattering by magnons is left out.", "The k-points can move a metal's low modes far: in our tests a denser mesh raised one by half in one metal, and made a large imaginary one real in another.", "Wavevectors q are in the reciprocal axes of the conventional cell.", "The remaining notes are on the crystal's structure and ground state.", "A real form can lie above another if it is made at high pressure or temperature. DFT can also misrank two forms, as r²SCAN puts rutile above anatase, and hcp Co above bcc.", "r²SCAN puts the magnetic metals Cr, Fe and Co too low in energy beside many of their compounds, so one that has been made can seem unstable, most of all where that element is among its competing phases.", "r²SCAN can give a metal moments that are too large, or that the real one lacks, and can choose the wrong order."], "caution": "Some of these results are doubtful; see the notes after them.", "values": {"lines_allowed_by_symmetry": 1, "strongest_line_cm-1": 182, "strongest_line_percent_of_area": null, "strongest_line_efficiency_1e-9_per_cm_per_sr": null, "total_efficiency_1e-9_per_cm_per_sr": null, "lines": [{"frequency_cm-1": 182, "symmetry": "T2g", "kinetic_energy_and_motion": "Fe 100%"}], "optical_modes_by_where_symmetry_allows_them": {"Raman": "T2g", "infrared": "2T1u"}}, "structure": {"cell": {"a": 5.785}, "sites": [["Fe", "4a", 0, 0, 0], ["Fe", "8c", 0.25, 0.25, 0.25], ["Al", "4b", 0.5, 0.5, 0.5]], "relaxed_in": "r²SCAN", "starting_structure": "a calculated one from the Materials Project"}, "ground_state": {"method": "r²SCAN", "program": "dft", "energy_above_hull_meV_per_atom": 46, "magnetic_order": "ferromagnetic"}, "notes_on_the_results": {"notes": ["In r²SCAN the crystal has no gap, so any laser would be in resonance.", "Its harmonic spectrum, by frozen waves, has a mode of 51i cm⁻¹ at q = (1/2, 1/2, 0), so the crystal may distort at 0 K, and all of this is for the undistorted structure. r²SCAN can invent an imaginary mode in a magnetic metal: in our test it gave a stable ferromagnet (hcp Co) a large one, in two programs.", "The remaining notes are on the crystal's structure and ground state.", "The crystal lies 46 meV per atom above another structure of this formula, one from our own calculations in space group R-3m."]}, "run_times": {"this_property": ["r²SCAN finite-difference Γ-point phonons with their ground state (4 atoms, 16×16×16 k-mesh, spin-polarised): 82 s on 16 vCPUs (AMD EPYC)."]}}